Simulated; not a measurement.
{"property": "hyperfine couplings of a paramagnetic defect, as ESR and ENDOR would see them", "host": "hexagonal La₂O₃", "formula": "La2O3", "defect": "Hf on a site of La next to an interstitial H", "symbol": "Hf_La–H_i", "charge": 1, "spin_S": "1/2", "method": "Every coupling is calculated by DFT, and not measured, in the plane-wave PAW program VASP 6.6.1 (a patched build), with the tensors as in Szász, Hornos, Marsman and Gali (Phys. Rev. B 88, 075202). Each is under its method's name: the screened hybrid HSE06; DD-PBE0, an unscreened hybrid with a share of 1/ε∞ = 0.225 of exact exchange (with ε∞ from r²SCAN in our DFT code); the meta-GGA r²SCAN; or the GGA PBEsol. With less exact exchange a trapped carrier tends to spread further. The cell has 120 sites, on r²SCAN's lattice from our DFT code, with the Γ point alone, a cutoff of 400 eV and the PAW files H, Hf_sv, La_GW and O. The starting structure and the spin came from an earlier search over sites, shapes and spins, in r²SCAN and HSE06 in our DFT code. Further HSE06 relaxations in that program led to a lower state, which is the one used here. HSE06 relaxed it at that spin, aiming at forces under 0.05 eV/Å. Each method was then made self-consistent at that one structure and spin, from HSE06's orbitals. The contact term includes VASP's perturbative term for the core's polarisation at O, which VASP finds with a GGA's potential in every method. It leaves out the frozen core's polarisation at Hf and La. No quadrupole coupling is given for Hf and La, as the field gradient there depends too much on the PAW file or on spin–orbit coupling. The calculation is scalar-relativistic, with no spin–orbit coupling, and so has no g shift and no orbital term. It has no vibrations either. Nuclear spins, moments and abundances are from EasySpin's table, after Stone (IAEA INDC(NDS)-0658 and 0650).", "lab_check": "For nuclei other than transition-metal guests' own, the method passed its check against 73 measured couplings of 45 centres: HSE06's median error in a coupling's size was 7%, with 65 within 30%. DD-PBE0's was 7%, r²SCAN's 10% and PBEsol's 19%. HSE06's median error in 16 measured quadrupole couplings' sizes was 8%, and 58 of 71 centres had the point group of their source's model. Signs weren't checked, and many of the measured values were read from abstracts or from others' tables. Another 8 measured centres have no finished calculation.", "known_error": "In tests in HSE06 on a few centres, the largest coupling of the atom with the most spin changed by up to 7% in a cell twice as large (5 centres, in SiC, AlN, Si₃N₄ and HfO₂), by up to 3% with a higher cutoff and finer grids (9 centres), and by under 1% when relaxed further (10). In the first two of those tests, weaker couplings changed by up to 11% and 6%. All of those were at the Γ point. For five more centres in smaller cells of InGaZnO₄, In₂O₃ and ZnO, three of them at a mean-value point, the higher cutoff and finer grids changed none by over 4%. In narrower gaps the spin reaches further, and the errors are larger: for Se⁺ in Si, in PBEsol, 512 sites on a mesh changed the nearest Si's coupling by about 20%, and a weaker one by over a factor of two. Each PAW file was tested on a few small radicals or free ions, against all-electron X2C in PySCF in the same functional, with the coupling's operator by our own code. Each isotope below has VASP's error in a for the worst test with s-like spin, and for the worst with pure p or d spin, whose a comes from polarisation alone, where there was such a test. Those errors are percentages of the all-electron HSE06 value, and a positive one lies on the side away from zero. With p or d spin, much of r²SCAN's and PBEsol's difference from HSE06 in a is this error in the core's treatment, so b and the atoms' spins compare the functionals more fairly. The field gradients weren't tested in that way. Quadrupole couplings of B, Zn, Ga, Ge and In may be somewhat off. Searching 61 defects again, with three times the random moves, found a lower state at 7 of their 183 stable charges (4%).", "definitions": "Couplings are for H = S·A·I, with the state's whole spin S, and include the sign of the isotope's magnetic moment. The isotropic part a is the contact term. The axial part b is half of the dipolar principal value of largest size, so an axial tensor has a + 2b along its axis and a − b across it. At g = 2, 28.0 MHz splits a line by 1 mT. Vzz is the electric field gradient's principal value of largest size, and η is |Vxx − Vyy|/|Vzz|. In the methods other than HSE06, b and Vzz are from the principal values whose axes lie nearest to HSE06's. An atom's spin is the net spin, in electrons, of all the space that is nearer to it than to any other atom, so a vacancy's is shared among its neighbours. The parts by angular momentum are those within its PAW sphere, which misses much of a diffuse orbital and can take in some of a neighbour's. Places are in Å from the defect's middle. They and the axes are in the Cartesian frame of the primitive cell below. A small v is a vacancy.", "notes": ["In the search this charge was never the lowest, at any Fermi level in the gap, so it would be seen only out of equilibrium, as after light or irradiation."], "structure_in_HSE06": {"in_words": "One H lies between the sites, with 1 O at 1.03 Å. One Hf lies 0.39 Å from a 7-fold site of La, with 5 O at 2.03 to 2.21 Å and 1 H at 2.43 Å. Those two atoms are 2.43 Å apart.", "atoms_as_element_x_y_z_spin": ["H 0.74 0.56 -0.78 0.36", "Hf -0.74 -0.56 0.78 0.23", "O 1.61 1.03 -1.05 0.11", "O 1.12 -1.29 1.16 0.01", "O -2.60 -1.30 1.18 0.01", "O -0.72 -0.42 2.90 0.02", "O -0.70 1.55 1.03 0.04", "O -0.77 -2.26 -0.63 0.04", "La 1.24 -1.41 -2.51 0.04", "La -0.77 1.98 -2.52 0.04", "La 1.24 3.10 0.54 0.00", "O -0.71 -0.28 -3.22 0.03", "La 3.29 -0.28 0.55 0.00", "O -2.96 0.91 -1.10 0.02", "La 3.29 2.02 -2.57 0.01", "O 3.23 2.00 1.23 0.00", "O 1.24 3.08 -3.19 0.00", "O 3.20 -0.29 -3.20 0.00", "La -2.73 -1.43 3.67 0.00", "La 1.28 -1.43 3.67 0.00", "La -2.69 -3.65 0.52 0.00", "La 1.24 -3.66 0.52 0.00", "La -0.72 1.85 3.60 0.00"]}, "spin_on_all_atoms_by_element": {"HSE06": {"H": 0.36, "Hf": 0.23, "La": 0.11, "O": 0.3}, "DD-PBE0": {"H": 0.36, "Hf": 0.22, "La": 0.12, "O": 0.3}, "r²SCAN": {"H": 0.35, "Hf": 0.22, "La": 0.13, "O": 0.3}, "PBEsol": {"H": 0.33, "Hf": 0.2, "La": 0.17, "O": 0.3}}, "isotopes": {"¹⁷⁷Hf": {"I": "7/2", "γ/2π_MHz/T": 1.728, "Q_barn": 3.37, "natural_abundance_percent": 18.6, "tests_on_radicals": {"with pure d spin": "none", "with s-like spin": {"all_electron_a_in_HSE06_MHz": 511, "VASP's_error_percent": {"HSE06": 10, "r²SCAN": 10, "PBEsol": 12}}, "VASP's_error_in_b_in_HSE06_percent": -7}}, "¹H": {"I": "1/2", "γ/2π_MHz/T": 42.577, "natural_abundance_percent": 99.9885, "tests_on_radicals": {"with s-like spin": {"all_electron_a_in_HSE06_MHz": 1440, "VASP's_error_percent": {"HSE06": 0, "r²SCAN": 1, "PBEsol": 0}}}}, "¹⁷O": {"I": "5/2", "γ/2π_MHz/T": -5.774, "Q_barn": -0.0256, "natural_abundance_percent": 0.038, "tests_on_radicals": {"with s-like spin": {"all_electron_a_in_HSE06_MHz": -275, "VASP's_error_percent": {"HSE06": 3, "r²SCAN": 15, "PBEsol": 6}}, "with pure p spin": {"all_electron_a_in_HSE06_MHz": -58.8, "VASP's_error_percent": {"HSE06": 5, "r²SCAN": 69, "PBEsol": 19}}, "VASP's_error_in_b_in_HSE06_percent": 2}}, "¹³⁹La": {"I": "7/2", "γ/2π_MHz/T": 6.061, "Q_barn": 0.2, "natural_abundance_percent": 99.91, "tests_on_radicals": {"with pure d spin": "none", "with s-like spin": {"all_electron_a_in_HSE06_MHz": 2920, "VASP's_error_percent": {"HSE06": -8, "r²SCAN": -11, "PBEsol": -17}}, "VASP's_error_in_b_in_HSE06_percent": -2}}}, "about_the_shells": "No symmetry was imposed on the runs. The approximate point group has those of the crystal's operations that keep the nearby atoms within 0.07 Å (0.2 Å in a flexible network, if its bonds match), and the main spins and their couplings within 15%, in HSE06 or on a mesh if one was run. Spins and tensors are averaged over it, since the supercell and its k-point often have less symmetry than the defect. Where they split like nuclei by more than that, the group found is too low. A shell is the nuclei of one element that lie about as far from the defect's middle and whose principal values match within about 5% of the largest, by symmetry or by chance. Its values are their mean, and its place, neighbours and axis are those of one of them. Only the defect's own atoms, those with the most spin and the most strongly coupled are given, and none that lies nearly as close to the defect's image in the next cell. The values are for one frozen structure, whose spin can be gathered on fewer atoms than ESR finds. A real centre that hops or tunnels between like distortions shows their average, and one on another of the host's sites may differ.", "approximate_point_group": "C1", "shells": [{"nucleus": "¹⁷⁷Hf", "count": 1, "role": "the defect's own", "place_Å": "-0.74 -0.56 0.78", "from_the_nearest_atom_with_the_most_spin_Å": 2.43, "neighbours": "5 O at 2.03 to 2.21 Å and 1 H at 2.43 Å", "spin_on_each_atom": {"HSE06": 0.226, "DD-PBE0": 0.224, "r²SCAN": 0.223, "PBEsol": 0.205}, "spin_in_its_sphere_in_HSE06": {"s": 0.009, "p": 0.011, "d": 0.149}, "isotropic_a_MHz": {"HSE06": 332, "DD-PBE0": 332, "r²SCAN": 329, "PBEsol": 325}, "axial_b_MHz": {"HSE06": 17.1, "DD-PBE0": 17.2, "r²SCAN": 15.6, "PBEsol": 15.8}, "principal_values_in_HSE06_MHz": [366, 317, 312], "axis_of_b_in_HSE06": "-0.36 -0.28 0.89"}, {"nucleus": "¹H", "count": 1, "role": "the defect's own and the one with the most spin in HSE06", "place_Å": "0.74 0.56 -0.78", "neighbours": "1 O at 1.03 Å, 1 Hf at 2.43 Å and 3 La at 2.67 to 2.91 Å", "spin_on_each_atom": {"HSE06": 0.361, "DD-PBE0": 0.359, "r²SCAN": 0.347, "PBEsol": 0.328}, "spin_in_its_sphere_in_HSE06": {"s": 0.006, "p": 0.02}, "isotropic_a_MHz": {"HSE06": 13.2, "DD-PBE0": 15.0, "r²SCAN": 27.8, "PBEsol": 33.1}, "axial_b_MHz": {"HSE06": 28.7, "DD-PBE0": 28.4, "r²SCAN": 28.9, "PBEsol": 23.8}, "principal_values_in_HSE06_MHz": [70.5, -16.2, -14.8], "axis_of_b_in_HSE06": "0.84 0.49 -0.21"}, {"nucleus": "¹⁷O", "count": 1, "place_Å": "1.61 1.03 -1.05", "from_the_nearest_atom_with_the_most_spin_Å": 1.03, "neighbours": "1 H at 1.03 Å and 5 La at 2.47 to 2.95 Å", "spin_on_each_atom": {"HSE06": 0.109, "DD-PBE0": 0.109, "r²SCAN": 0.109, "PBEsol": 0.096}, "spin_in_its_sphere_in_HSE06": {"s": 0.013, "p": 0.084}, "isotropic_a_MHz": {"HSE06": -122, "DD-PBE0": -121, "r²SCAN": -121, "PBEsol": -110}, "core's_part_of_a_in_HSE06_MHz": 13.2, "axial_b_MHz": {"HSE06": -17.6, "DD-PBE0": -17.6, "r²SCAN": -17.4, "PBEsol": -15.2}, "principal_values_in_HSE06_MHz": [-157, -105, -104], "axis_of_b_in_HSE06": "0.82 0.49 -0.28", "quadrupole_coupling_eQVzz/h_MHz": {"HSE06": -5.94, "DD-PBE0": -5.92, "r²SCAN": -6.05, "PBEsol": -5.64}, "η_in_HSE06": 0.13}, {"nucleus": "¹³⁹La", "count": 1, "place_Å": "-0.77 1.98 -2.52", "from_the_nearest_atom_with_the_most_spin_Å": 2.7, "neighbours": "7 O at 2.33 to 2.95 Å and 1 H at 2.70 Å", "spin_on_each_atom": {"HSE06": 0.036, "DD-PBE0": 0.037, "r²SCAN": 0.039, "PBEsol": 0.045}, "spin_in_its_sphere_in_HSE06": {"s": 0.001, "p": 0.003, "d": 0.016, "f": 0.005}, "isotropic_a_MHz": {"HSE06": 51.4, "DD-PBE0": 51.7, "r²SCAN": 49.2, "PBEsol": 58.4}, "axial_b_MHz": {"HSE06": 7.81, "DD-PBE0": 7.97, "r²SCAN": 7.59, "PBEsol": 7.57}, "principal_values_in_HSE06_MHz": [67.1, 44.0, 43.3], "axis_of_b_in_HSE06": "0.28 -0.53 0.80"}, {"nucleus": "¹³⁹La", "count": 1, "place_Å": "3.29 2.02 -2.57", "from_the_nearest_atom_with_the_most_spin_Å": 3.44, "neighbours": "7 O at 2.35 to 2.73 Å", "spin_on_each_atom": {"HSE06": 0.012, "DD-PBE0": 0.012, "r²SCAN": 0.014, "PBEsol": 0.016}, "spin_in_its_sphere_in_HSE06": {"s": 0.001, "p": 0.002, "d": 0.006, "f": 0.002}, "isotropic_a_MHz": {"HSE06": 56.2, "DD-PBE0": 56.6, "r²SCAN": 58.9, "PBEsol": 65.9}, "axial_b_MHz": {"HSE06": 5.16, "DD-PBE0": 5.21, "r²SCAN": 4.9, "PBEsol": 5.05}, "principal_values_in_HSE06_MHz": [66.5, 51.4, 50.6], "axis_of_b_in_HSE06": "-0.61 -0.34 0.71"}, {"nucleus": "¹³⁹La", "count": 1, "place_Å": "1.24 -1.41 -2.51", "from_the_nearest_atom_with_the_most_spin_Å": 2.67, "neighbours": "7 O at 2.33 to 2.88 Å and 1 H at 2.67 Å", "spin_on_each_atom": {"HSE06": 0.035, "DD-PBE0": 0.036, "r²SCAN": 0.038, "PBEsol": 0.044}, "spin_in_its_sphere_in_HSE06": {"s": 0.001, "p": 0.003, "d": 0.017, "f": 0.006}, "isotropic_a_MHz": {"HSE06": 39.5, "DD-PBE0": 39.5, "r²SCAN": 35.8, "PBEsol": 43.1}, "axial_b_MHz": {"HSE06": 7.71, "DD-PBE0": 7.9, "r²SCAN": 7.57, "PBEsol": 7.91}, "principal_values_in_HSE06_MHz": [54.9, 32.1, 31.5], "axis_of_b_in_HSE06": "-0.22 0.57 0.79"}, {"nucleus": "¹³⁹La", "count": 1, "place_Å": "-0.72 1.85 3.60", "from_the_nearest_atom_with_the_most_spin_Å": 4.8, "neighbours": "7 O at 2.34 to 2.83 Å", "spin_on_each_atom": {"HSE06": 0.005, "DD-PBE0": 0.005, "r²SCAN": 0.006, "PBEsol": 0.009}, "spin_in_its_sphere_in_HSE06": {"s": 0.001, "d": 0.002, "f": 0.001}, "isotropic_a_MHz": {"HSE06": 43.1, "DD-PBE0": 43.7, "r²SCAN": 41.0, "PBEsol": 52.3}, "axial_b_MHz": {"HSE06": -0.73, "DD-PBE0": -0.72, "r²SCAN": -0.67, "PBEsol": -0.68}, "principal_values_in_HSE06_MHz": [44.4, 43.2, 41.6], "axis_of_b_in_HSE06": "-0.09 0.74 -0.67"}, {"nucleus": "¹³⁹La", "count": 1, "place_Å": "-0.73 -0.28 -5.62", "from_the_nearest_atom_with_the_most_spin_Å": 5.12, "neighbours": "7 O at 2.36 to 2.75 Å", "spin_on_each_atom": {"HSE06": 0.003, "DD-PBE0": 0.003, "r²SCAN": 0.004, "PBEsol": 0.004}, "spin_in_its_sphere_in_HSE06": {"d": 0.001, "f": 0.001}, "isotropic_a_MHz": {"HSE06": 29.7, "DD-PBE0": 30.3, "r²SCAN": 28.8, "PBEsol": 37.5}, "axial_b_MHz": {"HSE06": 0.21, "DD-PBE0": 0.21, "r²SCAN": 0.23, "PBEsol": 0.18}, "principal_values_in_HSE06_MHz": [30.1, 29.6, 29.4], "axis_of_b_in_HSE06": "0.32 -0.17 0.93"}], "agreement_between_methods": {"about": "Each is against HSE06. The overlap is 1 − Σ|s − s′|/Σ(|s| + |s′|) over all atoms, and is 1 where their spins are the same. The counts and the mean are over the shells above that have a principal value of 5 MHz or more in HSE06, and the mean is of the changes' sizes, in the principal value whose axis lies nearest to that of HSE06's largest. DD-PBE0 has nearly HSE06's share of exact exchange in this host, so their agreement is little test.", "DD-PBE0": {"overlap_of_the_atoms'_spins": 1.0, "shells_with_the_same_sign_of_a": "8 of 8", "same_strongest_shell": true, "mean_change_in_the_largest_principal_value_percent": 1}, "r²SCAN": {"overlap_of_the_atoms'_spins": 0.98, "shells_with_the_same_sign_of_a": "8 of 8", "same_strongest_shell": true, "mean_change_in_the_largest_principal_value_percent": 6}, "PBEsol": {"overlap_of_the_atoms'_spins": 0.93, "shells_with_the_same_sign_of_a": "8 of 8", "same_strongest_shell": true, "mean_change_in_the_largest_principal_value_percent": 13}}, "host_crystal": {"space_group": "P-3m1", "primitive_cell_Å": ["3.9352 0.0000 0.0000", "-1.9676 3.4080 0.0000", "0.0000 0.0000 6.1270"], "supercell_matrix": [[2, 4, 0], [2, -2, 0], [-1, -2, -2]], "nearest_image_Å": 13.6}, "run_times": ["a rough start in PBEsol or PBEsol+U, an HSE06 relaxation, and the couplings in HSE06 and then in the three other methods, in VASP (121 atoms): 14,973 s on 16 vCPUs (AMD EPYC)."]}